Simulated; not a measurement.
{"formula": "La12Al5Sn", "space_group": "Immm", "property": "orbital make-up of the electronic states", "method": {"name": "r²SCAN, with Löwdin's projections of the states", "program": "our DFT code", "known_error": "In our tests on 61 crystals, our DFT code and VASP agreed within 0.05 eV on a centre and 1 point on a share nine times in ten, but another choice of orbitals often changes a share by 10 to 60% of itself, and typically moves a centre by 0.1 eV, or by 0.3 for an early metal's d and 0.7 for a metal's p."}, "notes": ["Our DFT code projects the states on free atoms' orbitals, made orthogonal by Löwdin's method, and our own script averages over energy, so counts and shares are approximate.", "A shell's centre is the mean energy of the middle 80% of its filled states, over all its element's atoms, and its marks are the means around their 10% and 90% points. Its count includes its share of the bonds, so a formally empty shell has one too.", "Energies are from the Fermi level, and states are counted down to −12 eV, or −17 for La 5d, Al 3p, Sn 5s and Sn 5p. A shell may have gaps between its marks, so its centre is a mean and needn't be a level. Weight in a distant band can pull a mark far out, and the centre too.", "Densities of states are of both spins, and are converged to about 5%, except beside narrow peaks and in dips. Those at the Fermi level are averaged over about 0.1 eV, so beside a steep edge they take in its tail.", "The rest of the states lies in shells that aren't named, such as most elements' outer s, or in no orbital, as between the atoms. Most metals' empty p shells aren't projected on, so their neighbours' counts and shares take in part of that weight.", "The d shell of La is wide enough to take in part of the neighbours' states, so its weight in the filled states and at the Fermi level can be too high.", "The f shell of La is empty in the free atom, so its count is mixed in from other states, and its weight in the filled states and at the Fermi level depends much on the projection.", "These states are calculated without spin–orbit coupling, which would split Sn 5p."], "caution": "The crystal's structure or ground state is in some doubt; see the notes after the results.", "structure": {"cell": {"a": 10.253, "b": 10.289, "c": 11.209}, "sites": [["La", "8l", 0, 0.2884, 0.3221], ["La", "8m", 0.1985, 0, 0.2395], ["La", "8n", 0.1796, 0.2703, 0], ["Al", "2a", 0, 0, 0], ["Al", "4e", 0.3645, 0, 0], ["Al", "4j", 0.5, 0, 0.382], ["Sn", "2c", 0.5, 0.5, 0]], "relaxed_in": "r²SCAN", "starting_structure": "a calculated one from the Alexandria database"}, "values": {"filled_shells": {"La 5d": {"electrons_per_atom": 2.1, "centre_eV": -1.14, "lower_mark_eV": -3.5, "upper_mark_eV": -0.2}, "La 4f": {"electrons_per_atom": 0.1, "centre_eV": -0.77, "lower_mark_eV": -2.5, "upper_mark_eV": -0.2}, "Al 3p": {"electrons_per_atom": 2.1, "centre_eV": -1.24, "lower_mark_eV": -3.1, "upper_mark_eV": -0.3}, "Sn 5s": {"electrons_per_atom": 1.4, "centre_eV": -7.05, "lower_mark_eV": -7.1, "upper_mark_eV": -6.1}, "Sn 5p": {"electrons_per_atom": 3.1, "centre_eV": -1.73, "lower_mark_eV": -2.4, "upper_mark_eV": -0.6}}, "states_at_the_fermi_level_per_eV_per_atom": 0.86, "mean_states_per_eV_per_atom_in_ranges_from_the_fermi_level": {"−1.5 to 0 eV": 1.1, "−0.3 to 0 eV": 1.02, "0 to 0.3 eV": 1.19, "0 to 1.5 eV": 1.34}, "shares_at_the_fermi_level_percent": {"La 5d": 71, "Al 3p": 12, "La 4f": 6, "Sn 5p": 1, "the rest": 9}, "states_at_the_fermi_level_per_eV_per_atom_of_its_element": {"La 5d": 0.92, "La 4f": 0.082, "Al 3p": 0.39, "Sn 5s": 0.013, "Sn 5p": 0.17}}, "ground_state": {"method": "r²SCAN", "program": "our DFT code", "energy_above_hull_meV_per_atom": 64, "magnetic_order": "ferromagnetic", "kind_of_order_is_decided_in_this_method": false}, "notes_on_the_results": {"notes": ["Within 1.5 eV of the Fermi level the density of states, per eV and atom and averaged over about 0.1 eV, is highest (1.96) at the upper end of that range. Within 1.5 eV of the Fermi level it is lowest (0.83) at −0.05 eV.", "The remaining notes are on the crystal's structure and ground state.", "The magnetic order is undecided, since the lowest states are too close to rank with confidence. DFT often gives a metal weak moments that the real one lacks, so this one's may not be real."]}, "run_times": {"this_property": ["Our DFT code, r²SCAN single point with density of states (18 atoms, 5×5×5 k-mesh, 9×9×9 k-mesh for the density of states, spin-polarised): 2.8 min on 16 vCPUs (AMD EPYC)."]}}